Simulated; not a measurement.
{"material": "amorphous Hf₀.₅Ti₀.₅O₁.₇₁N₀.₁₉ on GaN", "family": "amorphous insulators on GaN and silicon carbide", "design": {"channel": "GaN", "host": "Hf", "guest": "Ti", "share": 0.5, "nitrogen": 0.1}, "what": "one cell of amorphous Hf₀.₅Ti₀.₅O₁.₇₁N₀.₁₉", "formula": "Hf17Ti17N6O59", "method": "Quenched from the melt with the learned potential PET-MAD, which also gave the vibrations, and relaxed with its cell in r²SCAN (our DFT code). The gap with vibrations is from one snapshot, so its difference from the gap at rest is noisy. A gap is at Γ. It passes over one filled level for every 20 anions, and up to as many empty ones that are spread over fewer than ten atoms. The optical permittivity is from r²SCAN in VASP.", "check_against_measurements": {"summary": "Barriers for holes were compared with 18 photoemission values from three groups, mostly of simple oxides on GaN. A change of insulator within one group's values was 0.63 eV off, against 1.03 eV for predicting no change, but among the metal oxides alone it was hardly better than predicting no change. Barriers for electrons failed the same check (1.6 eV off, no better than no change), and oxynitrides, the interface's own dipole and the other properties are unchecked.", "properties": {"barrier for holes": {"bar": "missed, with an error in a change of 0.63 eV, where 0.5 was allowed and predicting no change gives 1.03", "least_change_taken_as_resolved": "0.65 eV"}}, "failed": {"barrier for electrons": "an error in a change of 1.63 eV, against a bar of 0.50 and 1.60 for predicting no change"}}, "known_limit": "Against 12 measured cases on GaN and SiC, ten of this method's conduction edges were within about 0.8 eV, as often high as low. MgO's was about 3 eV too low, and that of an oxide of Al and Ti 1.5 eV too high. So a change in the barrier for electrons between insulators was no better than predicting none.", "caveats": ["By our own rule, a cell is partly crystallised if its cations' strongest Bragg peak is over half a perfect crystal's. Glassy ones have 0.15 to 0.4 of it, and some lie between.", "The hybrid's gaps of these glasses can miss those of real films by about 2 eV either way. Silica's is 9.9 eV against a measured 8.9 (Afanas'ev and Stesmans, 2000), and MgO's barriers on GaN are 2.3 eV for holes and 0.1 for electrons, against a measured 1.2 and 2.8 (Supardan and colleagues, 2019)."], "quench_ps": 13.8, "partly_crystallised": false, "density_g_cm3": 6.187, "optical_permittivity_zz": 4.789, "gap_ev": {"r2scan": 2.973, "hse06": 3.846, "dielectric_dependent_pbe0": 4.25, "dielectric_dependent_pbe0_with_vibrations": 4.045}, "cations": {"Hf": {"anions_around": 6.176, "median_bond_angstrom": 2.106}, "Ti": {"anions_around": 5.294, "median_bond_angstrom": 1.929}}, "largest_force_left_ev_angstrom": 0.026, "structure_from_learned_potential": {"lattice_angstrom": [[10.93, 0.0, 0.0], [0.0, 10.93, 0.0], [0.0, 0.0, 10.93]], "sites_fractional": [["Hf", 0.8427, 0.004, 0.7943], ["O", 0.3472, 0.4947, 0.3508], ["N", 0.5281, 0.4967, 0.5092], ["O", 0.7474, 0.9545, 0.95], ["Hf", 0.6146, 0.171, 0.654], ["Ti", 0.9644, 0.436, 0.5036], ["Ti", 0.4187, 0.1853, 0.0705], ["Ti", 0.3912, 0.6344, 0.4459], ["O", 0.6762, 0.1472, 0.8362], ["O", 0.0466, 0.5595, 0.4351], ["O", 0.9202, 0.1348, 0.9065], ["Ti", 0.3316, 0.0044, 0.3879], ["O", 0.8622, 0.5307, 0.1253], ["O", 0.0689, 0.1344, 0.3933], ["O", 0.9647, 0.3989, 0.2972], ["Ti", 0.3414, 0.4547, 0.9083], ["Ti", 0.7342, 0.6387, 0.1176], ["N", 0.2481, 0.0075, 0.563], ["Hf", 0.8041, 0.9774, 0.1253], ["O", 0.2373, 0.8172, 0.0939], ["O", 0.2619, 0.7291, 0.3684], ["O", 0.0126, 0.484, 0.653], ["O", 0.0359, 0.2464, 0.0986], ["O", 0.8572, 0.8156, 0.7523], ["Ti", 0.0767, 0.2143, 0.9369], ["Hf", 0.6511, 0.1835, 0.2975], ["O", 0.6841, 0.6319, 0.9656], ["O", 0.118, 0.6764, 0.887], ["Ti", 0.1862, 0.1749, 0.5224], ["Hf", 0.1405, 0.3714, 0.709], ["Hf", 0.3935, 0.9002, 0.6407], ["O", 0.4903, 0.3216, 0.2881], ["O", 0.5916, 0.554, 0.193], ["O", 0.4849, 0.3086, 0.6523], ["Hf", 0.5702, 0.9792, 0.8696], ["Hf", 0.6741, 0.5052, 0.3805], ["O", 0.0004, 0.33, 0.8327], ["Hf", 0.5363, 0.6822, 0.8725], ["O", 0.7887, 0.6404, 0.3263], ["N", 0.7051, 0.9568, 0.2963], ["Hf", 0.9731, 0.5838, 0.2732], ["O", 0.2948, 0.5211, 0.0667], ["O", 0.1551, 0.0695, 0.9143], ["O", 0.4921, 0.4925, 0.8263], ["O", 0.4795, 0.0548, 0.7105], ["Ti", 0.9727, 0.8188, 0.6238], ["Ti", 0.1746, 0.0164, 0.7544], ["O", 0.7192, 0.358, 0.2761], ["O", 0.4702, 0.9443, 0.4798], ["N", 0.4345, 0.9424, 0.2568], ["O", 0.1715, 0.1791, 0.7042], ["O", 0.8087, 0.17, 0.414], ["Ti", 0.9188, 0.1266, 0.5109], ["O", 0.6949, 0.961, 0.6897], ["O", 0.1109, 0.7316, 0.6414], ["Ti", 0.5577, 0.8754, 0.3501], ["Hf", 0.4253, 0.3317, 0.4699], ["O", 0.553, 0.1363, 0.1512], ["O", 0.3474, 0.6574, 0.8997], ["O", 0.0237, 0.2713, 0.5566], ["O", 0.0187, 0.9707, 0.7213], ["N", 0.5202, 0.8311, 0.9922], ["O", 0.7831, 0.3532, 0.9908], ["O", 0.9827, 0.9873, 0.1529], ["O", 0.8581, 0.7256, 0.5498], ["O", 0.2541, 0.3361, 0.55], ["Ti", 0.1581, 0.7903, 0.2644], ["O", 0.7974, 0.1601, 0.17], ["Hf", 0.1029, 0.1051, 0.2158], ["Hf", 0.8252, 0.8245, 0.3821], ["O", 0.5075, 0.7046, 0.3585], ["Hf", 0.4353, 0.4628, 0.1877], ["N", 0.4257, 0.0637, 0.9583], ["Hf", 0.8167, 0.2836, 0.8366], ["O", 0.8027, 0.7892, 0.1513], ["O", 0.1905, 0.9554, 0.2961], ["O", 0.832, 0.1489, 0.6625], ["Ti", 0.207, 0.6673, 0.0211], ["O", 0.2695, 0.8699, 0.7791], ["O", 0.5357, 0.8237, 0.7507], ["Ti", 0.5795, 0.4638, 0.6775], ["O", 0.5715, 0.1935, 0.4698], ["O", 0.7025, 0.3533, 0.7051], ["O", 0.3194, 0.1715, 0.4012], ["O", 0.2709, 0.1398, 0.1446], ["O", 0.2557, 0.5142, 0.7467], ["O", 0.4382, 0.3549, 0.028], ["O", 0.6469, 0.6304, 0.7082], ["Hf", 0.3909, 0.9205, 0.0773], ["O", 0.9203, 0.9458, 0.501], ["O", 0.6657, 0.8096, 0.4919], ["Hf", 0.8627, 0.3337, 0.1541], ["O", 0.225, 0.333, 0.8903], ["O", 0.1107, 0.6419, 0.1643], ["Ti", 0.7092, 0.7832, 0.6508], ["O", 0.0006, 0.7756, 0.3259], ["O", 0.3608, 0.7109, 0.6035], ["Ti", 0.2268, 0.6846, 0.7491], ["O", 0.7987, 0.4576, 0.4978]]}, "structure_after_r2scan": {"lattice_angstrom": [[10.932, 0.096, 0.083], [0.096, 10.895, -0.005], [0.083, -0.005, 10.989]], "sites_fractional": [["Hf", 0.842, 0.0066, 0.7954], ["O", 0.3502, 0.4923, 0.3536], ["N", 0.5258, 0.4939, 0.5083], ["O", 0.7456, 0.9632, 0.9511], ["Hf", 0.6159, 0.1718, 0.6535], ["Ti", 0.9595, 0.4433, 0.4995], ["Ti", 0.4231, 0.1843, 0.0781], ["Ti", 0.3957, 0.6307, 0.4526], ["O", 0.6771, 0.1507, 0.8327], ["O", 0.0412, 0.564, 0.4282], ["O", 0.9213, 0.138, 0.903], ["Ti", 0.3326, 0.9995, 0.389], ["O", 0.8623, 0.5274, 0.1206], ["O", 0.0698, 0.1335, 0.3917], ["O", 0.9624, 0.4011, 0.2936], ["Ti", 0.339, 0.4535, 0.9088], ["Ti", 0.7331, 0.6361, 0.1039], ["N", 0.2477, 0.0088, 0.5653], ["Hf", 0.8055, 0.9707, 0.1259], ["O", 0.2417, 0.8178, 0.099], ["O", 0.2682, 0.7241, 0.3692], ["O", 0.0082, 0.4898, 0.6492], ["O", 0.0375, 0.2422, 0.0995], ["O", 0.8546, 0.8149, 0.7585], ["Ti", 0.0743, 0.2169, 0.9349], ["Hf", 0.6495, 0.1894, 0.2974], ["O", 0.6778, 0.6197, 0.9554], ["O", 0.1175, 0.6891, 0.8881], ["Ti", 0.1852, 0.1774, 0.5217], ["Hf", 0.134, 0.3766, 0.7073], ["Hf", 0.3999, 0.902, 0.6429], ["O", 0.4883, 0.3166, 0.283], ["O", 0.5884, 0.553, 0.188], ["O", 0.4847, 0.3091, 0.6505], ["Hf", 0.5712, 0.9815, 0.8708], ["Hf", 0.6683, 0.5198, 0.3759], ["O", 0.9959, 0.3373, 0.8334], ["Hf", 0.5324, 0.682, 0.8712], ["O", 0.7871, 0.653, 0.3184], ["N", 0.7118, 0.9408, 0.2958], ["Hf", 0.968, 0.5859, 0.2662], ["O", 0.2975, 0.5258, 0.0667], ["O", 0.1606, 0.0764, 0.9111], ["O", 0.4876, 0.4891, 0.8247], ["O", 0.4804, 0.0562, 0.7112], ["Ti", 0.9752, 0.8181, 0.6322], ["Ti", 0.1747, 0.0186, 0.7507], ["O", 0.717, 0.3628, 0.2778], ["O", 0.471, 0.943, 0.4797], ["N", 0.4351, 0.9254, 0.2623], ["O", 0.1594, 0.182, 0.7001], ["O", 0.8059, 0.1673, 0.4156], ["Ti", 0.9199, 0.1301, 0.5103], ["O", 0.697, 0.9644, 0.6901], ["O", 0.1151, 0.7314, 0.6395], ["Ti", 0.5632, 0.8666, 0.3528], ["Hf", 0.4243, 0.3297, 0.4686], ["O", 0.5531, 0.1214, 0.1597], ["O", 0.3446, 0.6589, 0.8981], ["O", 0.0205, 0.2777, 0.5494], ["O", 0.0206, 0.9652, 0.7309], ["N", 0.5177, 0.8329, 0.99], ["O", 0.7778, 0.3485, 0.9945], ["O", 0.9837, 0.9838, 0.1544], ["O", 0.8625, 0.7248, 0.5571], ["O", 0.2536, 0.3362, 0.5514], ["Ti", 0.1611, 0.786, 0.2684], ["O", 0.7965, 0.1577, 0.1737], ["Hf", 0.1036, 0.0989, 0.2156], ["Hf", 0.8322, 0.8265, 0.3971], ["O", 0.5217, 0.693, 0.3677], ["Hf", 0.4334, 0.4633, 0.1878], ["N", 0.4306, 0.0699, 0.9608], ["Hf", 0.8142, 0.2876, 0.8377], ["O", 0.8034, 0.7823, 0.1156], ["O", 0.1895, 0.95, 0.302], ["O", 0.8362, 0.1503, 0.6622], ["Ti", 0.2059, 0.6733, 0.0212], ["O", 0.2719, 0.873, 0.7769], ["O", 0.5403, 0.8253, 0.7521], ["Ti", 0.5771, 0.4628, 0.6754], ["O", 0.5706, 0.1916, 0.4694], ["O", 0.7031, 0.354, 0.7018], ["O", 0.32, 0.1686, 0.4019], ["O", 0.2784, 0.1194, 0.1497], ["O", 0.2508, 0.5167, 0.7466], ["O", 0.4337, 0.3522, 0.0308], ["O", 0.6431, 0.6286, 0.7057], ["Hf", 0.3913, 0.9261, 0.0826], ["O", 0.9263, 0.9468, 0.5104], ["O", 0.6682, 0.8113, 0.5003], ["Hf", 0.8615, 0.3315, 0.1554], ["O", 0.2209, 0.3369, 0.8891], ["O", 0.1108, 0.6428, 0.1629], ["Ti", 0.7101, 0.7829, 0.6575], ["O", 0.9991, 0.7765, 0.3222], ["O", 0.3667, 0.711, 0.6062], ["Ti", 0.2273, 0.687, 0.7512], ["O", 0.7941, 0.4717, 0.4907]]}, "run_times": ["r²SCAN and HSE06 on the channel's crystal in our DFT code (4 atoms): 11 s on 16 vCPUs (Intel Xeon).", "melt, quench and vibrations of the glass with PET-MAD, 6 runs (99 atoms): 1,106 to 1,254 s each on 4 vCPUs (Intel Xeon).", "r²SCAN relaxation of the glass in our DFT code, 6 runs (99 atoms): 275 to 883 s each on 16 vCPUs (AMD EPYC, Intel Xeon).", "levels of the glass in our DFT code, once with HSE06 and twice with dielectric-dependent PBE0, 6 runs (99 atoms): 352 to 771 s each on 16 vCPUs (AMD EPYC).", "melt and quench of the insulator on the channel with PET-MAD, 10 runs (287 atoms): 1,051 to 2,146 s each on 16 vCPUs (AMD EPYC, Intel Xeon).", "r²SCAN relaxation of the stack in our DFT code, 10 runs (377 atoms): 441 to 1,042 s each on 16 vCPUs (AMD EPYC, Intel Xeon)."]}